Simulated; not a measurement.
{"formula": "Li2SrP2O7", "space_group": "R32", "property": "spin–orbit splittings at the band edges", "method": {"name": "r²SCAN with spin–orbit coupling", "program": "dft", "known_error": "In our tests on 11 semiconductors with no atom heavier than tellurium, r²SCAN's split-off energies were typically 5% under the measured ones (in Carrier and Wei, arXiv:cond-mat/0403409), while its gaps are usually too narrow, and its spin splittings have had only one test against measurement (Sakano et al., arXiv:1205.3005)."}, "notes": ["The bands, and so the gap, were made self-consistent with spin–orbit coupling, with no atom moved.", "Coordinates of k are in the reciprocal axes of the conventional cell.", "The remaining notes are on the crystal's structure and ground state.", "The gap in r²SCAN is typically 20 to 30% too narrow, by our tests."], "structure": {"cell": {"a": 5.232, "c": 21.573}, "sites": [["Li", "6c", 0, 0, 0.2433], ["Sr", "3a", 0, 0, 0], ["P", "6c", 0, 0, 0.4263], ["O", "3b", 0, 0, 0.5], ["O", "18f", 0.0243, 0.2901, 0.4064]], "relaxed_in": "r²SCAN", "starting_structure": "a calculated one from the Alexandria database"}, "values": {"r²SCAN_gap_without_the_coupling_eV": 5.66, "r²SCAN_gap_with_the_coupling_eV": 5.66, "valence_top_at": "near k = (0, 0, 0.5)", "conduction_bottom_at": "Γ", "valence_spin_splitting_meV": 9, "conduction_spin_splitting_meV": 0, "conduction_spin_splitting_coefficient_α_eV_Å": "under 0.05"}, "ground_state": {"method": "r²SCAN", "program": "dft", "energy_above_hull_meV_per_atom": 61, "magnetic_order": "none"}, "notes_on_the_results": {"notes": ["Without the coupling, neither edge is a threefold level that lies clear of the other bands, so no split-off energy is given.", "Spins at the valence edge: the band's two branches lie 8.7 meV apart. The edge lies 0.146 Å⁻¹ from Γ, where time reversal makes them meet, and 58 meV higher than the band there. That is more than the splitting, so the edge has been moved by something else, and no linear coefficient describes it.", "Spins at the conduction edge: the band's two branches lie within 1 meV of each other. Near Γ they have no splitting that is linear in k, or one with a coefficient under 0.05 eV Å."]}, "run_times": {"this_property": ["r²SCAN+SOC single point with band energies (12 atoms, 108 k-points, with a search for the band edges over many further k-points): 26 s on 16 vCPUs (Intel Xeon)."]}}